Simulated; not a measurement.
{"formula": "ZrSe2", "space_group": "P-3m1", "property": "relaxed structure and ground state", "method": {"name": "r²SCAN+D4", "program": "dft", "in_general": "The crystal is relaxed with density functional theory in a plane-wave PAW code, using r²SCAN+D4, with spin. That is r²SCAN, a meta-GGA functional, with the D4 correction for dispersion forces. DFT starts from a learned potential's guess (PET-MAD or PET-OMat) where that lies near the starting structure, and from the starting structure too where the guess goes far. A few collinear magnetic orders are tried wherever a moment survives, and the relaxation keeps the starting symmetry unless such an order lowers it. All this is at 0 K, for perfectly ordered crystals, without zero-point energy, spin–orbit coupling or a Hubbard U. D4 adds an attraction between pairs of atoms, whose strength goes by their elements, their numbers of neighbours and their estimated charges, and a term for triples. For many elements the pairs' strength can change abruptly with the number of neighbours, which put steps of up to 40 meV per atom in the energies of their measured crystals as we scaled the cells. Such steps turned up with Be, Na, Mg, K, Ca, Cr, Mn, Fe, Co, Ni, Rb, Sr, Tc, Ru, Pd, In, Sn, Cs, Ba, Eu, Re, Os, Tl and Pb, though seldom with some of them. Smaller ones, of up to about 7 meV per atom, also turned up with some of the other elements, most often Mo and W."}, "structure": {"cell": {"a": 3.796, "c": 6.265}, "sites": [["Zr", "1a", 0, 0, 0], ["Se", "2d", "1/3", "2/3", 0.2498]], "relaxed_in": "r²SCAN+D4", "starting_structure": "a calculated one from the Materials Project", "before_relaxation": {"space_group": "P-3m1", "cell": {"a": 3.811, "c": 6.4}, "sites": [["Zr", "1a", 0, 0, 0], ["Se", "2d", "1/3", "2/3", 0.2441]]}}, "values": {"volume_Å3_per_atom": 26.06, "density_g_per_cm3": 5.29, "formation_energy_eV_per_atom": -1.577, "band_gap_eV": 0.7, "least_direct_gap_eV": 1.42, "magnetic_order": "none"}, "notes_on_the_results": {"notes": ["Relaxed ZrSe₂: space group P-3m1, 3 atoms in the primitive cell, 26.06 Å³ per atom, 5.29 g/cm³", "Neighbours: Zr has 6 Se at 2.69 Å [ZrSe₆ octahedron]. Se has 3 Zr at 2.69 Å. The shortest Zr–Zr distance is 3.80 Å.", "The strongest bonds, judged by their lengths, form layers, and the shortest contact between those is Se–Se at 3.83 Å.", "Formation energy: −1.577 eV per atom, from ω-Zr (space group P6/mmm; r²SCAN+D4 puts this form 13 meV per atom lower than hcp Zr) and trigonal Se (space group P3_121).", "Magnetism: no moments survive from a start with parallel spins.", "Band gap (r²SCAN+D4): 0.70 eV, indirect, from a point near k = (0.04, 0.04, 0) to L. The least direct gap is 1.42 eV, at Γ. Here k is in the reciprocal axes of the conventional cell."]}, "run_times": {"this_calculation": ["r²SCAN+D4 single point, 2 runs (3 atoms): 2 s (576 k-points) and 4 s (144 k-points, spin-polarised) on 4 vCPUs (AMD EPYC).", "r²SCAN+D4 relaxation, 2 runs (3 atoms): 9 s (288 k-points, 6 steps) and 13 s (576 k-points, 2 steps) on 4 vCPUs.", "r²SCAN+D4 single point with band energies, 3 runs (3 atoms, 320 k-points): from 2 s (bands at 57 k-points) to 4 s (bands at 190 k-points) on 4 vCPUs (AMD EPYC), summing to 8 s.", "Together these used 2.4 vCPU-minutes."]}}